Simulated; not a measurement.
{"formula": "TlAg2OsCl8", "space_group": "P-1", "property": "Mössbauer parameters", "of": {"nucleus": "189Os"}, "method": {"name": "r²SCAN+rVV10", "program": "dft", "known_error": "These runs use the DFT code's usual PAW data, as the ground state did."}, "notes": ["The parameters are for atoms at rest. Velocities are for the γ ray of 36.2 keV. The coupling is eQVzz, for the ground level's tabulated quadrupole moment Q of +860 mb (Stone, IAEA, INDC(NDS)-0833, 2021).", "The hyperfine field rests on the calculated magnetic order, leaves out its orbital and dipolar parts, which can be as large, and isn't given as a value. It has hardly been tested at this nucleus, and may be several times off.", "The isomer shift is against a source of ¹⁸⁹Ir, from the density at the nucleus by a straight line that is fitted to the measured shifts of 5 sites. So few sites, none of them in an alloy, make the known error itself unsure, and three of them are complex ions, which we calculated in salts of our own choice. We haven't compared this nucleus's calculated couplings with measured ones.", "Spin–orbit coupling is left out, which can move the gradients at and beside Tl and Os. In our tests it moved some heavy elements' by next to nothing, and Bi's in Bi₂Se₃ by over half.", "The gradients are those of the magnetic state, whose order, uneven filling of the orbitals or slight distortion can give a site a gradient or an asymmetry that the structure's symmetry forbids.", "The gradient at Os depends on how its open d shell is filled, which spin–orbit coupling, left out here, can change. In our tests on four salts of Fe with nearly degenerate d orbitals, the splittings were mostly 1.6 to 3 times too large.", "The remaining notes are on the crystal's structure and ground state.", "Without a U, the gap in r²SCAN+rVV10 of a compound with moments on an open d shell can be several times too narrow.", "The magnetic orders were compared without spin–orbit coupling, which is strong on Os, and can change which is lowest.", "r²SCAN+rVV10 can choose the wrong magnetic order, or give one to a crystal that really has none."], "caution": "The crystal's structure or ground state is in some doubt; see the notes after the results.", "values": {"sites": {"Os": {"isomer_shift_mm_per_s": 0.49, "quadrupole_coupling_mm_per_s": 4.28, "Vzz_1e21_V_per_m2": 6.0, "asymmetry": 0.58, "Vzz_axis": "at 25° to its shortest bond (to Cl)", "contact_hyperfine_field_T": null}}}, "structure": {"cell": {"a": 6.338, "b": 6.204, "c": 8.432, "alpha": 118.2, "beta": 90.23, "gamma": 95.45}, "sites": [["Tl", "1a", 0, 0, 0], ["Ag", "2i", 0.4764, 0.7482, 0.2188], ["Os", "1b", 0, 0, 0.5], ["Cl", "2i", -0.0085, 0.6717, 0.2107], ["Cl", "2i", 0.1688, 0.7793, 0.6082], ["Cl", "2i", 0.3246, 0.1596, 0.4524], ["Cl", "2i", 0.4708, 0.2906, 0.0929]], "relaxed_in": "r²SCAN+rVV10", "starting_structure": "a calculated one from the Alexandria database"}, "ground_state": {"method": "r²SCAN+rVV10", "program": "dft", "energy_above_hull_meV_per_atom": 49, "magnetic_order": "antiferromagnetic"}, "notes_on_the_results": {"notes": ["At Os the calculation gives a contact hyperfine field of size 58.0 T.", "By Löwdin's projections in the DFT code, Os's d orbitals hold 6.29 electrons, and dxy + dx²−y² − (dxz + dyz)/2 − dz² is +0.15, with z along the axis of Vzz. These counts move charge from anions to cations, so they compare only between sites with like neighbours, and to about 0.03 electron. A positive imbalance makes Vzz more positive, but uneven p orbitals, which aren't counted, often outweigh it.", "The remaining notes are on the crystal's structure and ground state.", "The crystal's relaxation moved far from the starting structure."]}, "run_times": {"this_property": ["r²SCAN+rVV10 single point with electric field gradients (24 atoms, 350 k-points, spin-polarised): 3.7 min on 16 vCPUs (Intel Xeon).", "r²SCAN+rVV10 single point with electric field gradients on a coarser k-mesh as a check (24 atoms, 180 k-points, spin-polarised): 3.5 min on 16 vCPUs (Intel Xeon).", "r²SCAN+rVV10 single point (24 atoms, 168 k-points, spin-polarised): 3.0 min on 16 vCPUs (Intel Xeon).", "Together these used 2.7 vCPU-hours."]}}